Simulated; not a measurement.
{"step": "In–H + H in a bond of the channel → bare In + H₂, in a cell of charge +1", "site": "a dangling bond on In, backed by two As and two O", "place": "1.0 Å into the InAs from interface 1, the upper cation-terminated (001) face of InAs under Al₂O₃", "stack": "Al₂O₃ on In-terminated InAs(001)", "series": ["H that takes the H off one passivated site (at H100, a dangling bond on In, backed by two As and two O) in a stack of Al₂O₃ on In-terminated InAs(001), by that H", "the step X–H + H in a bond of the channel → bare X + H₂, in a cell of charge +1 (X is the site's own atom), at the dangling bonds in a stack of Al₂O₃ on In-terminated InAs(001)"], "model": "The clean cell has 256 atoms and is 12.2 × 12.2 Å in the plane. It repeats 16 Å of InAs and 13 Å of amorphous Al₂O₃, with no vacuum. The cell is a periodic stack of 16 Å of InAs(001), at its own r²SCAN lattice in the plane, and 13 Å of amorphous Al₂O₃, of about 3.2 g/cm³. The channel's two faces have 34 In–O and 2 In–H bonds. The film has just enough oxygen to close every shell. The learned potentials NEP89 and PET-MAD melted the film and cooled it over about 140 ps, with restraints that kept the faces' chosen bonds, the layers and a small dipole, and kept it from crystallising. It was chosen from several such quenches for a clean gap and a weak field in the channel, in r²SCAN. r²SCAN made and undid 24 defects in it, to let it settle, and relaxed its atoms and its period. A real interface has many local structures, and this is only one model.", "method": "Plane-wave PAW DFT in our DFT code, with waves that fade out about a cutoff of 510 eV and end at 561, the one k-point (¼, ¼, ¼) and 0.01 eV of Gaussian smearing. A model of springs sketched routes for this step, with its possible partners and the sides from which they meet. A learned potential followed those, and proposed 4 routes. The meta-GGA r²SCAN took a single point at each one's top, and relaxed the ends of each, with all atoms free in a fixed lattice. It ran a climbing-image nudged elastic band of five inner images on 2 of them, and the one with about the lowest top is given, with a preference for the named bonds and for low ends. That path dipped under an end, so it was run again from the dip. The screened hybrid HSE06 then relaxed that route's ends and band again. The values in the double range-separated hybrid HISS are single points on HSE06's structures. A charge's periodic images are removed by this study's own solution of Komsa and Pasquarello's model for layered dielectrics. A band edge is the bulk's in the same functional, lined up by the potential in its layer. Every functional's start, top and end were solved with a search for lower electronic states. This is one step at one site of one model, and another mechanism can be lower. The energies have no vibrations, tunnelling or temperature.", "known_errors": "Against 10 measured activation energies of H₂'s reaction with dangling bonds and of the H's loss, with zero-point terms, HSE06 was 0.35 eV off on average (16% of their size). That missed our marks, but beat predicting no change between like cases. The others' mean misses were: HISS 0.36 eV (17%), r²SCAN 0.39 eV (18%). At the Si and Ge of a channel, its barriers counted from H₂ in the gas were on average 0.33 eV too low (21%), and its energies to free an H atom 0.48 eV too high (18%). Some of the measured barriers count from H₂ dissolved in the oxide, which could move that first error by 0.1 eV (6%) either way. Those are all in Si, SiGe, SiC or SiO₂, and no other material's, passivant's or step's energy was checked. This stack's HSE06 barrier for holes from InAs into amorphous Al₂O₃, as a mean over its interfaces, is 0.59 eV (22%) under the median of 2 laboratories' measurements. This stack's HSE06 barrier for electrons from the valence edge of InAs into amorphous Al₂O₃, as a mean over its interfaces, is 0.10 eV (3%) under the median of 2 laboratories' measurements. In 162 cases drawn at random, a wider search from another seed found a top over 0.1 eV lower in r²SCAN for 11, by up to 1.05 eV (65% of its barrier). In 124 cases, VASP's r²SCAN barrier on the same structures differed by 0.01 eV on average (0.9%).", "notes": ["In HSE06 and r²SCAN H258 starts on As76 alone, and not midway in a bond.", "In r²SCAN an atom over 5 Å away moves by over 0.4 Å between the ends, so the energies may include a change in the stack itself.", "The two paths differ in whether In85–O92 changes, so some of the functionals' spread may come from that."], "conventions": "The reaction energy is the end's less the start's. Each is this route's own local minimum, with the reactants or the products side by side, and their lowest form can lie well under it. Atoms keep their numbers in the clean stack, but for added ones and the site's own H, which follow those, and z runs across the layers. Each near atom is given in one periodic image, so a bond may cross the cell's edge. An IAO charge is an atom's charge in our DFT code's intrinsic atomic orbitals. This thin cell's gap is wider than the bulk's, so it can hold a carrier on atoms that it would leave in a thick layer.", "bonds_in_HSE06": {"broken": ["As76–H258", "In88–H257", "Al151–O227", "O167–Al204"], "formed": ["In85–O92", "H257–H258"]}, "barrier_eV": {"HSE06": 0.66, "HISS": 0.82, "r²SCAN": 0.58}, "reverse_barrier_eV": {"HSE06": 1.64, "HISS": 1.73, "r²SCAN": 1.6}, "reaction_energy_eV": {"HSE06": -0.97, "HISS": -0.91, "r²SCAN": -1.01}, "agreement_of_the_functionals": {"spread_of_the_barrier": "0.24 eV, or 36% of HSE06's barrier", "all_give_the_reaction_energy_one_sign": true}, "paths": {"HSE06": {"distance_along_it_angstrom": [0.0, 1.03, 1.99, 2.68, 3.5, 4.24, 4.88], "uncorrected_energy_eV": [0.0, 0.15, 0.66, -0.48, -0.83, -0.88, -0.92], "lengths_angstrom": {"As76–In87": [3.99, 3.88, 3.54, 3.47, 3.24, 3.14, 3.1], "As76–H258": [1.51, 1.51, 1.69, 2.26, 2.65, 2.85, 2.92], "In85–O92": [2.65, 2.54, 2.47, 2.43, 2.39, 2.33, 2.3], "In87–H258": [2.49, 2.53, 2.67, 2.71, 2.73, 2.74, 2.74], "In88–H257": [1.77, 1.79, 2.01, 2.51, 2.63, 2.67, 2.77], "Al151–O227": [2.2, 2.42, 2.46, 2.47, 2.48, 2.54, 2.61], "O167–Al204": [2.07, 2.08, 2.09, 2.1, 2.18, 2.53, 2.97], "H257–H258": [3.2, 2.46, 1.36, 0.76, 0.75, 0.75, 0.75]}}, "r²SCAN": {"distance_along_it_angstrom": [0.0, 0.93, 1.81, 2.53, 3.25, 3.98, 4.8], "uncorrected_energy_eV": [0.0, 0.15, 0.58, -0.52, -0.85, -0.91, -0.95], "lengths_angstrom": {"As76–In87": [3.96, 3.83, 3.51, 3.42, 3.23, 3.12, 3.09], "As76–H258": [1.51, 1.52, 1.67, 2.26, 2.61, 2.93, 2.97], "In87–H258": [2.45, 2.51, 2.65, 2.69, 2.72, 2.74, 2.76], "In88–H257": [1.78, 1.8, 1.99, 2.5, 2.61, 2.75, 2.81], "Al151–O227": [2.26, 2.48, 2.49, 2.5, 2.51, 2.59, 2.66], "O167–Al204": [2.08, 2.08, 2.08, 2.09, 2.15, 2.51, 3.07], "H257–H258": [3.19, 2.41, 1.41, 0.76, 0.75, 0.75, 0.75]}}}, "hydrogen's_vibrations_in_r²SCAN": {"moving_atoms_with_all_others_held": ["H257", "H258"], "harmonic_modes_per_cm": {"start": [441, 478, 578, 621, 1600, 2184], "top": ["1072i", 594, 794, 855, 897, 1303], "end": [337, 362, 419, 562, 607, 4264]}, "zero_point_energy_to_add_eV": {"barrier": {"H": -0.09, "D": -0.064}, "reverse_barrier": {"H": -0.131, "D": -0.092}, "reaction_energy": {"H": 0.04, "D": 0.028}}}, "rates": {"about": "Estimates as (kT/h) exp(−barrier/kT), with any zero-point term above, and with no entropy or tunnelling. They are for atoms that already lie as at that end, so the supply of a reactant isn't in them. A barrier under 0.15 eV has none, nor has a path with no top between its ends, or an end that is held or that lies over a dip. The isotope ratio is from the harmonic partition functions of the modes above. An error of 0.1 eV is a factor of 18 at 125 °C, and of 6 at 400 °C.", "forward at 125 °C": {"log10_per_second": {"HSE06": 5.7, "HISS": 3.7, "r²SCAN": 6.7}, "spread_in_decades": 3.0, "rate_over_that_with_D_for_every_moving_H": 2.7}, "forward at 400 °C": {"log10_per_second": {"HSE06": 8.9, "HISS": 7.7, "r²SCAN": 9.5}, "spread_in_decades": 1.8, "rate_over_that_with_D_for_every_moving_H": 1.9}, "reverse at 125 °C": {"log10_per_second": {"HSE06": -6.2, "HISS": -7.3, "r²SCAN": -5.7}, "spread_in_decades": 1.6, "rate_over_that_with_D_for_every_moving_H": 4.7}, "reverse at 400 °C": {"log10_per_second": {"HSE06": 1.8, "HISS": 1.2, "r²SCAN": 2.1}, "spread_in_decades": 0.9, "rate_over_that_with_D_for_every_moving_H": 2.9}}, "electrons_in_HSE06": {"gap of InAs, eV": 0.25, "start": {"iao_charges": {"H257": -0.19, "H258": -0.02, "In88": 0.58, "As76": -0.1, "In87": 1.05}}, "top": {"iao_charges": {"H257": -0.2, "H258": 0.07, "In88": 0.65, "As76": -0.22, "In87": 1.04}}, "end": {"iao_charges": {"H257": -0.02, "H258": 0.05, "In88": 0.77, "As76": -0.29, "In87": 1.0}}}, "ends_in_HSE06": {"start": [{"atom": "H257", "bonds_angstrom": {"In88": 1.77}}, {"atom": "H258", "bonds_angstrom": {"As76": 1.508}}, {"atom": "In88", "bonds_angstrom": {"H257": 1.77, "O91": 2.251, "O227": 2.491, "As79": 2.6, "As80": 2.625}}, {"atom": "As76", "bonds_angstrom": {"H258": 1.508, "In68": 2.629, "In71": 2.684, "In84": 2.734}, "bond_angles_degrees": [99.8, 103.2, 106.8, 107.3, 113.2, 123.6]}, {"atom": "In87", "bonds_angstrom": {"O228": 2.078, "O99": 2.095, "O90": 2.156, "As77": 2.66}, "bond_angles_degrees": [88.8, 89.5, 104.8, 117.0, 122.8, 133.3]}], "end": [{"atom": "H257", "bonds_angstrom": {"H258": 0.75}}, {"atom": "H258", "bonds_angstrom": {"H257": 0.75}}, {"atom": "In88", "bonds_angstrom": {"O91": 2.137, "O227": 2.28, "As79": 2.572, "As80": 2.655}, "bond_angles_degrees": [80.3, 88.6, 90.2, 120.1, 137.9, 142.9]}, {"atom": "As76", "bonds_angstrom": {"In68": 2.618, "In71": 2.659, "In84": 2.682}, "bond_angles_degrees": [98.1, 101.7, 109.6]}, {"atom": "In87", "bonds_angstrom": {"O99": 2.175, "O90": 2.175, "O228": 2.203, "As77": 2.697}, "bond_angles_degrees": [82.5, 85.9, 113.2, 117.6, 120.9, 125.1]}]}, "near_atoms_in_HSE06_angstrom": {"start": {"H258": [-1.14, -0.6, 0.23], "H257": [1.91, 0.23, 0.72], "As76": [-2.02, 0.23, -0.68], "O99": [0.25, -0.02, 2.38], "In87": [0.12, -2.04, 1.82], "In71": [-0.15, 1.6, -2.01], "Al185": [-1.1, 1.03, 2.84], "In88": [3.05, 1.57, 0.55], "O92": [-1.52, 2.36, 1.78], "As77": [1.37, -3.01, -0.32], "As79": [1.37, 3.22, -0.57], "As63": [1.42, 0.01, -3.44], "In72": [2.99, -1.47, -1.87], "O90": [-1.96, -2.54, 2.05], "Al200": [1.57, 0.81, 3.29], "In84": [-3.35, 2.01, 0.92], "In68": [-3.23, -1.58, -2.15], "O227": [2.32, 2.37, 2.79], "O228": [1.82, -2.44, 2.94], "O167": [-2.23, -0.08, 3.64], "O126": [3.28, 0.16, 2.99], "In85": [-0.07, 4.5, 1.22], "Al192": [-3.05, -1.6, 3.13], "As80": [4.79, 0.02, -0.66], "Al247": [3.41, -1.58, 2.98], "O223": [-0.53, -2.49, 4.83], "O91": [4.81, 2.39, 1.69], "Al151": [4.35, 1.64, 3.22], "Al204": [-2.67, 0.23, 5.64]}, "top, those over 0.1 Å from the start": {"H258": [0.0, 0.0, 0.0], "H257": [1.32, 0.24, 0.22], "As76": [-1.62, 0.13, -0.47], "In71": [-0.2, 1.69, -2.1], "In88": [2.79, 1.56, 0.59], "As79": [1.29, 3.29, -0.61], "Al200": [1.53, 0.86, 3.38], "In84": [-3.23, 1.92, 0.87], "In68": [-3.03, -1.51, -2.03], "O227": [2.14, 2.4, 2.67], "O126": [3.22, 0.23, 2.92], "In85": [-0.17, 4.45, 1.26], "As80": [4.62, 0.02, -0.53], "Al151": [4.42, 1.61, 3.15]}, "end, those over 0.1 Å from the start": {"H258": [1.15, 0.17, 0.16], "H257": [1.59, -0.07, -0.4], "As76": [-1.72, -0.12, -0.3], "O99": [0.56, 0.22, 2.14], "In87": [0.0, -1.82, 1.65], "In71": [-0.29, 1.4, -1.94], "Al185": [-0.94, 1.08, 2.59], "In88": [3.17, 1.95, 0.66], "O92": [-1.43, 2.54, 1.7], "As79": [1.28, 3.14, -0.62], "In72": [2.95, -1.57, -1.93], "O90": [-1.95, -2.71, 2.04], "Al200": [1.61, 1.02, 3.36], "In84": [-3.21, 1.81, 0.81], "In68": [-3.18, -1.5, -1.98], "O227": [2.21, 2.57, 2.64], "O228": [1.74, -2.3, 2.92], "O167": [-1.98, -0.19, 3.09], "O126": [3.32, 0.36, 3.02], "In85": [-0.15, 4.4, 1.23], "Al192": [-2.97, -1.63, 3.06], "As80": [4.56, 0.02, -0.51], "Al247": [3.32, -1.43, 2.98], "O91": [4.92, 2.49, 1.76], "Al151": [4.57, 1.66, 3.27], "Al204": [-2.68, 0.26, 5.94]}}, "other_routes_in_r²SCAN": ["Its top lies 0.05 eV over the given one's."], "in_a_second_code_eV": {"about": "r²SCAN single points on the same structures, over the start and uncorrected.", "VASP 6.6.1": {"top": 0.58, "end": -0.95}, "our DFT code": {"top": 0.58, "end": -0.95}}, "run_times": ["r²SCAN relaxation in our DFT code (256 atoms): 126 s on 16 vCPUs (AMD EPYC).", "r²SCAN single point with a search for lower states in our DFT code, 4 runs (256 to 257 atoms): 130 to 169 s each on 32 vCPUs (AMD EPYC, Intel Xeon).", "searches for saddles and their ends with a learned potential, and not DFT (257 atoms): 78 s on one shared H100.", "r²SCAN single point in our DFT code, 4 runs (257 atoms): 65 to 281 s each on 16 vCPUs (AMD EPYC, Intel Xeon).", "r²SCAN relaxation of a reaction's end in our DFT code, 10 runs (257 atoms): 175 to 1,739 s each on 16 vCPUs (AMD EPYC, Intel Xeon).", "r²SCAN elastic band in our DFT code, 2 runs (257 atoms): 1,265 to 2,766 s each on 32 vCPUs (AMD EPYC, Intel Xeon).", "r²SCAN elastic band in our DFT code (257 atoms): 48 s on one H100.", "r²SCAN relaxation of a reaction's end in our DFT code (255 atoms): 22 s on one H100.", "r²SCAN single point with a search for lower states in our DFT code (255 atoms): 17 s on one H100.", "HSE06 relaxation in our DFT code (256 atoms): 28 s on one H100.", "HSE06 single point with a search for lower states in our DFT code (256 atoms): 52 s on one H200.", "HSE06 relaxation of a reaction's end in our DFT code, 2 runs (257 atoms): 499 to 712 s each on 32 vCPUs (AMD EPYC, AMD EPYC 9755).", "HSE06 elastic band in our DFT code (257 atoms): 122 s on one H100.", "HSE06 single point with a search for lower states in our DFT code, 4 runs (255 to 257 atoms): 49 to 51 s each on one H100.", "HSE06 relaxation of a reaction's end in our DFT code (255 atoms): 42 s on one H100.", "HISS single point with a search for lower states in our DFT code, 4 runs (255 to 257 atoms): 63 to 65 s each on one H100.", "HISS single point with a search for lower states in our DFT code (256 atoms): 79 s on one H200.", "r²SCAN displacements of hydrogen in our DFT code, 3 runs (257 atoms): 438 to 1,585 s each on 16 vCPUs (AMD EPYC, Intel Xeon)."]}